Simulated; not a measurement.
{"formula": "Ca3In2Ge4", "space_group": "C2/m", "property": "optical response and colour of a metal", "method": {"name": "r²SCAN", "program": "dft", "known_error": "In our tests on 21 metals, its reflectance near 633 nm missed the measured one by 4 percentage points in the median, but by 19 to 28 in copper, TiN and AuAl₂, and in an earlier test by 38 in VN."}, "notes": ["The spectrum is that of independent particles, without local fields or spin–orbit coupling. The free electrons' damping isn't calculated, but taken as 0.1 eV. The transitions between bands are smeared by 0.1 eV, and their lifetimes, which would smooth peaks and dips, are left out.", "A reflectance is a flat surface's at normal incidence, and the colour is that of its mirror reflection in daylight. They and ε are means over polarisations. The film is free-standing and has that mean ε, and the sunlight is AM1.5G. The sphere is far smaller than the wavelength, and a value for a range is a mean over photon energy.", "The lowest plasmon is taken as the first energy at which ε₁ rises through zero with an ε₂ under 2, or under 5 if that zero is sharp. The strongest peak of energy loss can lie far higher. Over 8 eV ε₁ often grazes zero, so the plasmon can be many eV wide, and another zero could have counted. Its energy hasn't been tested against measurement."], "values": {"unscreened_plasma_energy_of_free_electrons_eV": 1.6, "least_unscreened_plasma_energy_over_polarisations_eV": 0.7, "polarisation_of_plasmon_and_onset": "in the direction in which the crystal conducts best", "lowest_plasmon_eV": 13.21, "interband_onset_eV": null, "reflectance_percent": {"450 nm": 55, "550 nm": 52, "633 nm": 55, "650 nm": 55}, "permittivity_at_633_nm": {"ε1": 9.2, "ε2": 26}, "interband_ε2": {"0.5 eV": 12, "0.75 eV": 9.7, "1 eV": 13, "1.25 eV": 18, "1.5 eV": 23, "2 eV": 25, "3 eV": 22, "5 eV": 6.6}, "colour_CIELAB": {"L*": 78, "a*": 3, "b*": -2, "C*": 3}, "sunlight_absorbed_by_an_opaque_piece_percent": 48, "daylight_through_a_10_nm_film_percent": 20, "width_of_hyperbolic_range_eV": 0.0, "absorption_of_a_small_sphere_in_water_um2_per_um3": {"400 to 700 nm": 9.6, "700 to 1350 nm": 2.5}, "mean_interband_ε2_from_800_to_2500_nm": 15}, "structure": {"cell": {"a": 12.534, "b": 4.171, "c": 9.086, "beta": 112.75}, "sites": [["Ca", "2a", 0, 0, 0], ["Ca", "4i", 0.3926, 0, 0.3097], ["In", "4i", 0.3009, 0, 0.6609], ["Ge", "4i", 0.0834, 0, 0.3896], ["Ge", "4i", 0.2959, 0, 0.9608]], "relaxed_in": "r²SCAN", "starting_structure": "a guess, made by putting other elements into a known structure and scaling its cell"}, "ground_state": {"method": "r²SCAN", "program": "dft", "energy_above_hull_meV_per_atom": 72, "magnetic_order": "none"}, "notes_on_the_results": {"notes": ["The free electrons' plasma energy is 1.60 eV (2.3 at 24° from c, 1.4 along b and 0.7 at 47° from a). The plasmon is given for light polarised in the direction in which the crystal conducts best. That polarisation's ε₁ first rises through zero at 0.45 eV, but with an ε₂ of 29 that is too damped to count as a plasmon. The lowest zero that is sharp, or has little loss, is the plasmon at 13.21 eV.", "Up to 8 eV, the mean ε₂ of the transitions between bands has local peaks of 27 at 1.8 eV and 25 at 2.8 eV. For light polarised in the direction in which the crystal conducts best, the ε₂ of the transitions between bands is already over 1 at 0.3 eV, the lowest energy that is looked at, so no onset is given. A clear window, in which it stays under 1 just above the plasmon, is looked for only where the plasmon lies under 5 eV.", "At 633 nm, by axis, ε is −3.6 + 33i at 17° from c, 15 + 27i at 40° from a and 16 + 19i along b. Depending on the polarisation, the reflectance runs from 48 to 63%, a contrast of 16 points by the unrounded values.", "The absorption of a small sphere of it in water has no strong, clear peak between 0.5 and 5 eV, but rises to 74 μm² per μm³ by 5 eV. The sphere's plasmon needs ε₁ near −3.5 and a small ε₂.", "From 1.90 eV to 2.61 eV, ε₁ is negative for one polarisation and positive for another, and that is the widest of several such stretches. But to count as hyperbolic it has to be larger in size than ε₂ in both, and no such range is 0.05 eV wide. Within that stretch it comes nearest at 2.08 eV, where ε is −5.6 + 25i at 18° from c and 16 + 17i along b."]}, "run_times": {"this_property": ["r²SCAN single point with independent-particle optics (9 atoms, 288 k-points, 134 bands, k·p interpolation between the k-points): 2.7 min on 4 vCPUs (AMD EPYC)."]}}